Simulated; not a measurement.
{"formula": "PdS2O7", "space_group": "P2_1/c", "property": "electronic permittivity and Born charges", "method": {"name": "HSE06 perturbation theory, with the ions held, on the structure from r²SCAN, in its magnetic order", "program": "dft", "known_error": "In our tests of HSE06 on 15 magnetic insulators, beside four in which it gave no value or didn't finish, the electronic permittivity was typically 6% from the measured one, and no crystal's mean error was much over 10%, except in two compounds of Eu, whose values were 20 and 51% too high, but no tested crystal had a moment on a 4d or 5d metal."}, "notes": ["The indices and the reflectance, at normal incidence, hold well below the gap and above the vibrations, and the polarisability is by Clausius and Mossotti's relation. A single permittivity is a mean over directions, and the single index and the reflectance follow from the mean electronic permittivity. The principal indices are listed lowest first, and the birefringence is their spread.", "Tensors have x along a and y in the plane of a and b, and a Born tensor is that of the atom at its site's listed position, with a row for each direction of the field. An element's sites are numbered in the structure's order.", "The structure's stability wasn't tested in HSE06.", "The remaining notes are on the crystal's structure and ground state.", "r²SCAN can choose the wrong magnetic order, or give one to a crystal that really has none."], "caution": "The crystal's structure or ground state is in some doubt; see the notes after the results.", "values": {"electronic_permittivity": 2.91, "refractive_index": 1.71, "principal_refractive_indices": [1.698, 1.702, 1.716], "birefringence": 0.018, "reflectance_below_the_gap": 0.068, "electronic_polarisability_Å3_per_formula_unit": 12.3, "electronic_permittivity_tensor": [[2.89, 0, -0.01], [0, 2.94, 0], [-0.01, 0, 2.89]], "born_charges_e": [{"site": "Pd", "mean": 2.63, "tensor": [[2.78, 0.1, 0.17], [-0.05, 2.6, -0.22], [-0.25, -0.13, 2.5]]}, {"site": "S1", "mean": 4.09, "tensor": [[3.86, -0.69, -0.67], [0.63, 4.21, 0.42], [0.81, -0.88, 4.2]]}, {"site": "S2", "mean": 3.96, "tensor": [[3.86, -0.31, -0.73], [0.92, 4.22, 0.71], [0.73, -0.41, 3.79]]}, {"site": "O1", "mean": -1.5, "tensor": [[-0.96, -0.09, -0.12], [0.13, -0.86, 0.39], [-0.65, 0.1, -2.7]]}, {"site": "O2", "mean": -1.47, "tensor": [[-1.99, 0.68, 0.44], [1.06, -1.5, -0.15], [0.05, -0.08, -0.9]]}, {"site": "O3", "mean": -1.45, "tensor": [[-0.84, 0.1, 0.08], [-0.04, -1.52, 0.56], [-0.16, 0.98, -2.0]]}, {"site": "O4", "mean": -1.49, "tensor": [[-1.65, 0.89, 0.69], [0.73, -1.58, -0.63], [0.19, -0.22, -1.24]]}, {"site": "O5", "mean": -1.82, "tensor": [[-1.04, 0.31, -0.27], [0.45, -2.52, 1.23], [-0.61, 1.18, -1.89]]}, {"site": "O6", "mean": -1.46, "tensor": [[-2.21, 0.51, 0.02], [0.95, -1.31, 0.17], [-0.2, -0.01, -0.87]]}, {"site": "O7", "mean": -1.49, "tensor": [[-1.83, -1.0, 0.39], [-0.79, -1.75, 0.42], [0.09, 0.16, -0.89]]}]}, "structure": {"cell": {"a": 5.075, "b": 12.904, "c": 9.429, "beta": 121.2}, "sites": [["Pd", "4e", 0.1268, 0.1505, 0.3309], ["S", "4e", 0.2795, 0.6885, 0.5836], ["S", "4e", 0.3704, 0.0226, 0.6953], ["O", "4e", 0.0061, 0.1818, 0.0747], ["O", "4e", 0.1948, 0.5167, 0.2664], ["O", "4e", 0.22, 0.1091, 0.5829], ["O", "4e", 0.2516, 0.7484, 0.7057], ["O", "4e", 0.3167, 0.5676, 0.6465], ["O", "4e", 0.4461, 0.2112, 0.922], ["O", "4e", 0.4808, 0.5566, 0.1303]], "relaxed_in": "r²SCAN", "starting_structure": "a calculated one from the Materials Project"}, "ground_state": {"method": "r²SCAN", "program": "dft", "energy_above_hull_meV_per_atom": 0, "magnetic_order": "antiferromagnetic"}, "notes_on_the_results": {"notes": ["The remaining notes are on the crystal's structure and ground state.", "Without a U, the gap in r²SCAN of a compound with moments on an open d shell can be several times too narrow."]}, "run_times": {"this_property": ["HSE06 single point (40 atoms, 12 k-points, spin-polarised): 2.1 min on 16 vCPUs (AMD EPYC).", "HSE06 DFPT permittivity and Born charges with their ground state (40 atoms, 12 k-points, spin-polarised): 38 min on 32 vCPUs (AMD EPYC).", "Together these used 21 vCPU-hours."]}}